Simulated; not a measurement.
{"formula": "RbScS2", "space_group": "R-3m", "property": "Seebeck coefficient against doping and temperature", "of": {"carriers": "electrons"}, "method": {"name": "Boltzmann equation at a constant relaxation time, on r²SCAN's bands with spin–orbit coupling", "program": "The DFT code and BoltzTraP2 26.3.1", "known_error": "In our only tests with gaps over 1 eV in r²SCAN, on three oxides and TiCoSb, whose gaps reach 2.2 eV, it fell short of all 14 measured coefficients, typically by a third."}, "notes": ["BoltzTraP2 interpolated the bands from 248 k-points that symmetry leaves distinct, and misses further points near the edges by about 1 meV.", "Each mass is that of one parabolic band with as many electrons and the same conductivity or Seebeck coefficient.", "The values without an axis are for grains of all orientations side by side.", "While one sign of carrier conducts, the coefficient depends on how the relaxation time changes with energy, and not on its length. The second set of values has scattering in proportion to the density of states, which in doped crystals missed measurements by more, nearly always falling short, and sometimes had the wrong sign.", "Doping only moves the Fermi level in the static crystal's bands, which is crude at 10²¹ per cm³. Phonon drag and polarons are left out, and whether the crystal can be so doped or so heated isn't calculated.", "The remaining notes are on the crystal's structure and ground state.", "The gap in r²SCAN is typically 20 to 30% too narrow, by our tests."], "caution": "Some of these results are doubtful; see the notes after them.", "structure": {"cell": {"a": 3.85, "c": 22.754}, "sites": [["Rb", "3a", 0, 0, 0], ["Sc", "3b", 0, 0, 0.5], ["S", "6c", 0, 0, 0.2278]], "relaxed_in": "r²SCAN", "starting_structure": "a measured one from the Crystallography Open Database"}, "values": {"net_doping_per_cm3": [1e+18, 1e+19, 1e+20, 1e+21], "seebeck_coefficient_microvolt_per_K": {"300 K": [-569, -372, -185, -57], "600 K": [-663, -465, -271, -108], "900 K": [-719, -521, -325, -147]}, "seebeck_coefficient_with_scattering_by_density_of_states_microvolt_per_K": {"300 K": [-516, -320, -140, -26], "600 K": [-606, -408, -216, -58], "900 K": [-658, -460, -265, -92]}, "seebeck_coefficient_by_axis_microvolt_per_K": {"a": {"300 K": [-571, -374, -187, -60], "600 K": [-668, -470, -276, -114], "900 K": [-727, -528, -333, -156]}, "c": {"300 K": [-565, -368, -180, -46], "600 K": [-649, -451, -256, -82], "900 K": [-692, -494, -296, -108]}}, "conductivity_over_relaxation_time_1e18_per_ohm_m_s": {"300 K": [0.039, 0.39, 3.8, 33], "600 K": [0.036, 0.36, 3.6, 32], "900 K": [0.033, 0.33, 3.3, 30]}, "conductivity_over_relaxation_time_by_axis_1e18_per_ohm_m_s": {"a": {"300 K": [0.044, 0.44, 4.3, 39], "600 K": [0.041, 0.41, 4.1, 38], "900 K": [0.039, 0.39, 3.9, 36]}, "c": {"300 K": [0.029, 0.29, 2.8, 22], "600 K": [0.025, 0.25, 2.5, 19], "900 K": [0.021, 0.21, 2.0, 16]}}, "fermi_level_above_the_conduction_band_bottom_eV": {"300 K": [-0.11, -0.05, 0.03, 0.18], "600 K": [-0.27, -0.15, -0.02, 0.16], "900 K": [-0.46, -0.28, -0.09, 0.14]}, "conductivity_mass_in_electron_masses": {"300 K": [0.73, 0.73, 0.74, 0.84], "600 K": [0.78, 0.78, 0.79, 0.89], "900 K": [0.85, 0.85, 0.86, 0.95]}, "seebeck_mass_in_electron_masses": {"300 K": [1.8, 1.8, 1.8, 1.9], "600 K": [1.9, 1.9, 1.9, 2.0], "900 K": [1.9, 1.9, 1.9, 2.0]}, "highest_power_factor_over_relaxation_time_1e10_W_per_m_K2_s": {"300 K": 14, "600 K": 38, "900 K": 64}, "doping_at_that_power_factor_per_cm3": {"300 K": 2e+20, "600 K": 6e+20, "900 K": 1e+21}, "seebeck_coefficient_at_that_power_factor_microvolt_per_K": {"300 K": -134, "600 K": -135, "900 K": -147}, "gap_of_these_bands_eV": 2.1}, "ground_state": {"method": "r²SCAN", "program": "dft", "energy_above_hull_meV_per_atom": 0, "magnetic_order": "none"}, "notes_on_the_results": {"notes": ["The bands have a gap of 2.10 eV, against a gap of 2.13 eV without spin–orbit coupling.", "Within 0.3 eV of their bottom, the conduction bands have minima at the zone-boundary point k = (0, 0.5, 1) (3 valleys). Here k is in the reciprocal axes of the conventional cell. Valleys with a barrier of under 15 meV between them count as one.", "The highest power factor is sought among the dopings of 10¹⁷ to 10²¹ per cm³ that give the coefficient the carriers' own sign, and leave the Fermi level within 0.5 eV of the gap. At 900 K it is still rising at one of those limits."]}, "run_times": {"this_property": ["r²SCAN+SOC single point with band energies (4 atoms, 100 k-points, bands at 50 k-points): 11 s on 4 vCPUs (AMD EPYC).", "r²SCAN+SOC single point with band energies, 2 runs (4 atoms, 100 k-points): 6 s (bands at 141 k-points) and 6 s (bands at 97 k-points) on 16 vCPUs.", "BoltzTraP2, band interpolation and Boltzmann transport (4 atoms, 6 bands, 248 irreducible k-points): 5 s on 4 vCPUs (AMD EPYC).", "BoltzTraP2, band interpolation and search for valleys (4 atoms, 6 bands, 248 irreducible k-points): 3 s on 4 vCPUs (AMD EPYC).", "Together these used 4.5 vCPU-minutes."]}}